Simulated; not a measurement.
{"formula": "Ni2TiGa", "space_group": "Fm-3m", "property": "relaxed structure and ground state", "method": {"name": "HSEsol", "program": "dft", "in_general": "The crystal is relaxed with density functional theory in a plane-wave PAW code, using HSEsol, a hybrid of PBEsol with a quarter of exact exchange at short range, with spin. DFT starts from a learned potential's guess (PET-MAD or PET-OMat) where that lies near the starting structure, and from the starting structure too where the guess goes far. A few collinear magnetic orders are tried wherever a moment survives, and the relaxation keeps the starting symmetry unless such an order lowers it. All this is at 0 K, for perfectly ordered crystals, without zero-point energy, spin–orbit coupling, a Hubbard U or long-range dispersion forces. Here r²SCAN relaxes each crystal first and searches its magnetic orders. HSEsol then relaxes it again on a coarser k-mesh, and its energy is corrected to the usual mesh by the change that r²SCAN shows between the two. In HSE06, where we tested it, that leaves an error of about 2 meV per atom in an insulator, and up to 20 in a metal. Where both functionals give a crystal no moments and a gap of over 0.15 eV, and r²SCAN shows that the coarser mesh displaces its structure, that is corrected in the same way.", "caveats": ["Elemental Ni's magnetic order and energy are in doubt, since its d orbitals have several states. In our tests in HSE06, a ferromagnet of lower symmetry lay 0.05 eV per atom below the cubic one that was compared.", "HSEsol keeps HSE06's screening length, which HSE06's authors chose partly by its agreement with 13 solids' measured band gaps."]}, "notes": ["HSEsol began from r²SCAN's result, and ran on a coarser k-mesh. Its energy is corrected to the usual mesh by the change that r²SCAN shows between the two, which in a metal leaves it uncertain by 5 to 20 meV per atom.", "Elemental Ni's magnetic order and energy are in doubt, since its d orbitals have several states. In our tests in HSE06, a ferromagnet of lower symmetry lay 0.05 eV per atom below the cubic one that was compared."], "values": {"volume_Å3_per_atom": 12.07, "density_g_per_cm3": 8.08, "formation_energy_eV_per_atom": -0.614, "band_gap_eV": 0.0, "magnetic_order": "ferromagnetic", "net_spin_moment_μB_per_formula_unit": 0.67, "largest_atomic_spin_moment_μB": 0.22}, "structure": {"cell": {"a": 5.779}, "sites": [["Ni", "8c", 0.25, 0.25, 0.25], ["Ti", "4a", 0, 0, 0], ["Ga", "4b", 0.5, 0.5, 0.5]], "relaxed_in": "HSEsol", "starting_structure": "a measured one from the Crystallography Open Database", "before_relaxation": {"space_group": "Fm-3m", "cell": {"a": 5.88}, "sites": [["Ni", "8c", 0.25, 0.25, 0.25], ["Ti", "4a", 0, 0, 0], ["Ga", "4b", 0.5, 0.5, 0.5]]}}, "measured": ["Measured at an unlisted temperature: a = 5.880 Å (Dopovidi Akademii Nauk Ukrains'koi RSR, page 1329, 1962; COD 1522461). The relaxed volume is 5.1% smaller."], "notes_on_the_results": {"notes": ["Relaxed Ni₂TiGa: space group Fm-3m, 4 atoms in the primitive cell, 12.07 Å³ per atom, 8.08 g/cm³", "Neighbours: Ni has 4 Ti at 2.50 Å, 4 Ga at 2.50 Å and 6 Ni at 2.89 Å. Ti has 8 Ni at 2.50 Å and 6 Ga at 2.89 Å. Ga has 8 Ni at 2.50 Å and 6 Ti at 2.89 Å.", "Formation energy: −0.614 eV per atom, from ferromagnetic fcc Ni (space group Fm-3m), ω-Ti (space group P6/mmm, ferrimagnetic in the lowest state that our search found in HSEsol, unlike the real metal; HSEsol puts this form 27 meV per atom lower than hcp Ti) and α-Ga (space group Cmce).", "Magnetism: ferromagnetic, with a net moment of 0.67 μB per formula unit (μ₀M = 0.161 T). The moments within atomic spheres, whose radii are about 0.4 of each atom's shortest bond and so grow with it, are Ni 0.22, Ti 0.17 μB. r²SCAN gives smaller moments or none. These came from a start with parallel high spins in HSEsol, which ended 4 meV per atom below its run from r²SCAN's state, before any atom moved. Opposed spins of that size weren't tried, so they may lie lower.", "r²SCAN had relaxed the crystal to 12.40 Å³ per atom.", "Band gap (HSEsol): none, so it is a metal."]}, "run_times": {"this_calculation": ["r²SCAN single point, 22 runs: from 3 s (4 atoms, 9×9×9 k-mesh, light settings) to 14 s (4 atoms, 16×16×16 k-mesh, spin-polarised) on 4 vCPUs, summing to 2.8 min.", "r²SCAN relaxation, 2 runs (4 atoms, 4 steps): 4 s (9×9×9 k-mesh) and 10 s (16×16×16 k-mesh) on 4 vCPUs (AMD EPYC).", "HSEsol single point, 3 runs (4 atoms, 432 k-points): from 25 s to 82 s (spin-polarised) on 16 vCPUs (AMD EPYC), summing to 2.5 min.", "HSEsol relaxation, 2 runs (4 atoms, 432 k-points, 4 steps): 60 s and 3.0 min (spin-polarised) on 16 vCPUs (AMD EPYC).", "Together these used 1.9 vCPU-hours."]}}